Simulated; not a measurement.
{"formula": "Mg5Te4S", "space_group": "I-4m2", "property": "refractive index and optical absorption", "method": {"name": "r²SCAN+rVV10 by independent particles, moved to HSE06's gap, without excitons, local fields, phonons or spin–orbit coupling", "program": "dft", "known_error": "In our tests on 54 crystals with direct gaps over 1.2 eV, it missed the refractive index measured below the gap by 3% on average, while Abbe numbers were about a quarter too high, and absorption near the edge was often only half the measured."}, "notes": ["If p, d or f levels of Te form a band edge, spin–orbit coupling mixes them, which can shrink the spread between polarisations.", "The onsets share the error of HSE06's gap. In our tests on 150 semiconductors to which it gave 1 to 4 eV, HSE06 missed the measured gap by 0.3 eV on average, and was up to about 1 eV too narrow in ionic ones.", "The remaining notes are on the crystal's structure and ground state.", "The gap in r²SCAN+rVV10 is typically 20 to 30% too narrow, by our tests.", "With spin–orbit coupling a gap in r²SCAN+rVV10 is usually too narrow, so it needn't be nearer the real one than the gap without."], "caution": "Some of these results are doubtful; see the notes after them.", "values": {"refractive_index_at_long_wavelengths": 2.24, "electronic_permittivity": 5.0, "refractive_index_at_589_nm": 2.36, "refractive_index_at_589_nm_by_polarisation": {"across c": 2.35, "along c": 2.38}, "birefringence_at_long_wavelengths": 0.023, "birefringence_at_589_nm": 0.032, "abbe_number": 13, "onset_of_direct_absorption_at_1_per_μm_eV": 3.14, "onset_above_band_gap_eV": 0.08, "onset_of_direct_absorption_at_10_per_μm_eV": 4.25, "direct_absorption_at_589_nm_per_μm": 0, "efficiency_of_an_ideal_solar_cell_0.5_μm_thick_by_direct_absorption_percent": 3.1}, "structure": {"cell": {"a": 4.466, "c": 30.953}, "sites": [["Mg", "2a", 0, 0, 0], ["Mg", "4e", 0, 0, 0.2126], ["Mg", "4e", 0, 0, 0.3932], ["Te", "4f", 0, 0.5, 0.0534], ["Te", "4f", 0, 0.5, 0.6598], ["S", "2c", 0, 0.5, 0.25]], "relaxed_in": "r²SCAN+rVV10", "starting_structure": "a calculated one, made by putting other elements into a structure from the Materials Project or the Crystallography Open Database and relaxing it with the learned potential PET-OMat"}, "ground_state": {"method": "r²SCAN+rVV10", "program": "dft", "energy_above_hull_meV_per_atom": 38, "magnetic_order": "none"}, "notes_on_the_results": {"notes": ["Every transition is moved up by 0.29 eV, which makes the least direct gap 3.06 eV, as in HSE06. That is also its band gap.", "The transition across r²SCAN+rVV10's least direct gap, at Γ, is allowed: its Kane energy 2|p|²/m is 3.8 eV, as a mean over polarisations (5.8 across c and 0.00 along c). That is summed over the 2 transitions within about 0.03 eV of the lowest.", "Some polarisation reaches 1 per μm at 3.10 eV, and at 3.23 eV all of them do, a spread of 0.13 eV. By axis, it is first reached at 3.10 eV across c and 3.23 eV along c.", "Up to 10 eV, the mean ε₂, smoothed, has a peak of 13 at 5.5 eV.", "Sunlight (AM1.5G) offers 1.6 mA/cm² above the band gap of 3.06 eV, of which a film 500 nm thick on a mirror, with no reflection at its front, absorbs 1.2. With only the radiative loss of a perfect absorber with that gap, a film's efficiency would be 3.1%.", "Spin–orbit coupling, which is left out, narrows the least direct gap by 0.28 eV, and may move the onsets by as much."]}, "run_times": {"this_property": ["HSE06 single point with band energies (10 atoms, 25 k-points, bands at 1 k-point): 39 s on 16 vCPUs (Intel Xeon).", "r²SCAN+rVV10 single point with independent-particle optics, 2 runs (10 atoms, 81 k-points): 38 s (1 k-point for the optics, 23 empty bands) and 2.9 min (55 empty bands) on 4 vCPUs (AMD EPYC).", "Together these used 25 vCPU-minutes."]}}